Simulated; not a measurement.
{"formula": "Gd4Hf3O12", "space_group": "P-1", "property": "relaxed structure and formation energy", "method": {"name": "r²SCAN", "program": "dft", "known_error": "On oxides and halides in our tests, it missed measured formation enthalpies by 0.07 eV per atom and volumes by 1% on average. Its competing phases and elements may have used one too. Put on one zero, their energies agreed within 0.13 meV per atom in nine of ten, but about one magnetic run in fifty ended in another state."}, "notes": ["A learned potential took the relaxation's first steps, and DFT finished it. No distortion of lower symmetry was looked for, except any that an order of spins or orbitals brings, so the crystal may be unstable against one.", "The values with spin–orbit coupling rest on a further run, with no atom moved and the spins started along c. All the others leave it out.", "The hull is built from a list of measured and predicted phases of these elements, in the same method. Most of those were relaxed by a learned potential and then loosely by DFT, which in a few left the potential's cell as it was.", "In our tests the cohesive energies of 22 transition metals missed by 0.4 eV per atom on average, and a compound carries its elements' errors in proportion.", "A label such as Gd1 counts that element's sites, in the structure's order.", "The formation energy is relative to ferromagnetic hcp Gd, hcp Hf and O₂ molecules.", "Its gap is called direct or indirect in the zone of the magnetic cell, which is twice as large as the crystal's primitive cell and folds its bands.", "The gap in r²SCAN is typically 20 to 30% too narrow, by our tests.", "r²SCAN can choose the wrong magnetic order, or give one to a crystal that really has none."], "caution": "Some of these results are doubtful; see the notes after them.", "structure": {"cell": {"a": 6.347, "b": 6.406, "c": 6.63, "alpha": 99.9, "beta": 97.92, "gamma": 99.96}, "sites": [["Gd", "2i", 0.3003, 0.1344, 0.6093], ["Gd", "2i", 0.384, 0.6996, 0.8677], ["Hf", "1a", 0, 0, 0], ["Hf", "2i", 0.1527, 0.6004, 0.334], ["O", "2i", 0.0114, 0.6813, 0.8724], ["O", "2i", 0.0797, 0.9045, 0.2949], ["O", "2i", 0.1668, 0.4303, 0.5738], ["O", "2i", 0.3116, 0.0638, 0.9412], ["O", "2i", 0.4056, 0.8079, 0.5623], ["O", "2i", 0.4117, 0.584, 0.1824]], "relaxed_in": "r²SCAN", "before_relaxation": {"source": "a guess, made by putting other elements into another crystal's structure, and relaxing or resizing it with learned potentials", "space_group": "P-1", "cell": {"a": 6.334, "b": 6.39, "c": 6.615, "alpha": 99.92, "beta": 97.92, "gamma": 99.97}, "sites": [["Gd", "2i", 0.2998, 0.1342, 0.6091], ["Gd", "2i", 0.3832, 0.6994, 0.8678], ["Hf", "1a", 0, 0, 0], ["Hf", "2i", 0.1534, 0.5997, 0.335], ["O", "2i", 0.0089, 0.6821, 0.8702], ["O", "2i", 0.0804, 0.903, 0.2938], ["O", "2i", 0.1658, 0.4307, 0.5747], ["O", "2i", 0.3108, 0.0637, 0.9414], ["O", "2i", 0.4062, 0.8071, 0.5623], ["O", "2i", 0.4114, 0.5839, 0.1831]]}}, "values": {"formation_energy_eV_per_atom": -3.797, "energy_above_hull_meV_per_atom": 0, "cohesive_energy_eV_per_atom": 7.44, "band_gap_eV": 4.77, "gap_is_direct": false, "least_direct_gap_eV": 4.8, "density_g_per_cm3": 8.74, "volume_Å3_per_atom": 13.56, "magnetic_order": "antiferromagnetic", "kind_of_order_is_decided_in_this_method": false, "net_moment_μB_per_formula_unit": 0.0, "formation_energy_with_spin_orbit_eV_per_atom": -3.795, "band_gap_with_spin_orbit_eV": 4.74, "dimensions_of_bonding": 3, "is_polar": false, "nearest_neighbours_Å": {"Hf–O": 2.05, "Gd–O": 2.24}, "neighbours": {"Gd1 and Gd2": "7 O at 2.24 to 2.56 Å", "Hf1 and Hf2": "6 O at 2.05 to 2.18 Å", "O1": "2 Hf at 2.08 and 2.09 Å (145° apart) and 1 Gd at 2.35 Å", "O2 and O3": "2 Hf at 2.08 to 2.18 Å and 2 Gd at 2.24 to 2.56 Å", "O4, O5 and O6": "1 Hf at 2.05 to 2.13 Å and 3 Gd at 2.26 to 2.44 Å"}, "shortest_distances_of_other_pairs_Å": {"Hf–Hf": 3.4, "Gd–Hf": 3.47, "Gd–Gd": 3.59}, "lowest_mixture_of_other_formulas": [{"formula": "Gd2Hf2O7", "space_group": "Fd-3m", "share_of_atoms": 0.868, "formation_energy_eV_per_atom": -3.799, "structure_is_from": "the Materials Project"}, {"formula": "Gd2O3", "space_group": "Ia-3", "share_of_atoms": 0.132, "formation_energy_eV_per_atom": -3.722, "structure_is_from": "the Materials Project"}], "energy_above_that_mixture_meV_per_atom": -8}, "notes_on_the_results": {"notes": ["Through its 7 O, Gd1 shares edges with 5 Gd and 4 Hf, and corners with 1 Gd and 2 Hf. Through its 7 O, Gd2 shares edges with 5 Gd and 3 Hf, and corners with 1 Gd and 3 Hf. Through its 6 O, Hf1 shares edges with 4 Gd, and corners with 4 Gd and 4 Hf (Hf–O–Hf 126 to 145°). Through its 6 O, Hf2 shares edges with 5 Gd and 1 Hf, and corners with 3 Gd and 2 Hf (Hf–O–Hf 126 to 145°).", "Another structure of this formula, one built by analogy with a form of Lu₄Hf₃O₁₂, in space group P-1 too but with its atoms arranged differently, lies 15 meV per atom above the crystal.", "The relaxed crystal is itself among the listed phases, one built by analogy with a form of Y₄Zr₃O₁₂.", "The magnetic order is undecided, since the lowest states are too close to rank with confidence."]}, "run_times": {"relaxation_and_ground_state": ["The learned potential PET-OMat, first guess at the structure, which DFT may not use (19 atoms): 9 s on 4 vCPUs (Intel Xeon).", "r²SCAN single point, 42 runs (spin-polarised): from 9 s (19 atoms, 48 k-points, light settings) to 45 s (38 atoms, 84 k-points) on 16 vCPUs (AMD EPYC), summing to 13 min.", "r²SCAN relaxation (19 atoms, 48 k-points, spin-polarised, 5 steps): 24 s on 16 vCPUs (AMD EPYC).", "r²SCAN single point with band energies, 3 runs (38 atoms, spin-polarised): from 25 s (18 k-points, bands at 12 k-points) to 1.8 min (84 k-points, bands at 107 k-points) on 16 vCPUs (AMD EPYC), summing to 3.9 min.", "r²SCAN+SOC single point with band energies (38 atoms, 18 k-points, bands at 12 k-points): 9.8 min on 16 vCPUs (AMD EPYC).", "Together these used 7.2 vCPU-hours."]}}